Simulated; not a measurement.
{"formula": "KBrF", "space_group": "I4/mmm", "property": "spin–orbit splittings at the band edges", "method": {"name": "r²SCAN with spin–orbit coupling", "program": "dft", "known_error": "In our tests on 11 semiconductors with no atom heavier than tellurium, r²SCAN's split-off energies were typically 5% under the measured ones (in Carrier and Wei, arXiv:cond-mat/0403409), while its gaps are usually too narrow, and its spin splittings have had only one test against measurement (Sakano et al., arXiv:1205.3005)."}, "notes": ["The bands, and so the gap, were made self-consistent with spin–orbit coupling, with no atom moved.", "The crystal has an inversion, which with time reversal keeps every level twofold, so no band's spins are split.", "Coordinates of k are in the reciprocal axes of the conventional cell.", "The remaining notes are on the crystal's structure and ground state.", "The gap of a halide in r²SCAN+rVV10 is typically 25 to 35% too narrow, by our tests."], "structure": {"cell": {"a": 3.796, "c": 19.243}, "sites": [["K", "4e", 0, 0, 0.1755], ["Br", "4e", 0, 0, 0.4385], ["F", "4e", 0, 0, 0.3098]], "relaxed_in": "r²SCAN+rVV10", "starting_structure": "a calculated one, made by putting other elements into a structure from the Materials Project or the Crystallography Open Database and relaxing it with the learned potential PET-OMat"}, "values": {"r²SCAN_gap_without_the_coupling_eV": 2.22, "r²SCAN_gap_with_the_coupling_eV": 2.21, "valence_top_at": "zone-boundary point k = (0.5, 0, 0.5)", "conduction_bottom_at": "zone-boundary point k = (0, 0, 1)", "valence_spin_splitting_meV": 0, "valence_spin_splitting_coefficient_α_eV_Å": 0, "conduction_spin_splitting_meV": 0, "conduction_spin_splitting_coefficient_α_eV_Å": 0}, "ground_state": {"method": "r²SCAN+rVV10", "program": "dft", "energy_above_hull_meV_per_atom": 0, "magnetic_order": "none"}, "notes_on_the_results": {"notes": ["Without the coupling, neither edge is a threefold level that lies clear of the other bands, so no split-off energy is given."]}, "run_times": {"this_property": ["r²SCAN single point, 2 runs (6 atoms): 4 s (72 k-points) and 4 s (288 k-points) on 4 vCPUs (AMD EPYC).", "r²SCAN single point with band energies, 2 runs (6 atoms, 72 k-points): 4 s (bands at 15 k-points) and 6 s (bands at 60 k-points) on 4 vCPUs (AMD EPYC).", "r²SCAN+SOC single point with band energies (6 atoms, 72 k-points, with a search for the band edges over many further k-points): 7 s on 16 vCPUs (AMD EPYC).", "Together these used 3.1 vCPU-minutes."]}}